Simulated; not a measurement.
{"formula": "Cu2Al2TeS3", "space_group": "C2", "property": "point defect", "of": {"defect": "Mg on Cu's site"}, "method": {"name": "r²SCAN supercell at one k-point, searched from several starting structures in PBEsol, corrected for its size, and set against HSE06's band edges", "program": "VASP 6.6.1, with our DFT code for the band edges and the permittivity, and pydefect 0.10.1 for the correction"}, "notes": ["Charges from +1 to −1 were calculated, in a supercell of 48 atoms whose images lie 10.2 Å apart. There, at one mean-value k-point, away from Γ, VASP relaxed eleven defect structures with PBEsol, and then, with r²SCAN, the best at each charge that the defect held. A relaxation stops, often at its first step in the second functional, once it is predicted to gain under 4 meV more in the first or 8 meV in the second, and that gain is counted. One that runs out of steps may have up to 50 meV left. The size correction (after Kumagai and Oba) uses a static permittivity of 8.5 to 9.1 by axis.", "This Mg has its usual valence at a charge of +1, so at −1 the last electrons may be trapped on the host's atoms beside it, or lie in its own 3s shell. Only the nearest neighbours are listed, so longer bonds may be left out.", "The remaining notes are on the crystal's structure and ground state.", "r²SCAN puts Cu's and Ag's filled d levels too high, so such a compound's gap is typically 0.6 to 1.1 eV too narrow, and can close."], "caution": "Some of these results are doubtful; see the notes after them.", "values": {"host_band_gap_eV": 2.38, "stable_charges": [1, -1], "further_charges_may_be_stable": true, "transition_levels": [{"charges": "+1/-1", "above_valence_band_eV": 2.25, "below_conduction_band_eV": 0.13}], "formation_energy_with_fermi_level_at_valence_band_top_eV": {"+1": -0.52, "0": 1.73, "-1": 3.97}, "formation_energy_with_fermi_level_in_mid_gap_eV": 0.67, "growth_for_these_energies": {"favours_the_defect": "most", "chemical_potentials_from_elements_at_0_K_eV": {"Mg": -2.04, "Cu": 0.0}, "in_equilibrium_with": ["the phases into which the crystal would decompose, in its place", "elemental Cu", "solid CuAlS₂ from the Materials Project", "solid MgAl₂S₄ from the Materials Project"]}}, "structure": {"cell": {"a": 12.073, "b": 5.477, "c": 5.485, "beta": 116.09}, "sites": [["Cu", "4c", 0.1373, 0, 0.8612], ["Al", "4c", 0.1321, 0.5441, 0.4006], ["Te", "2a", 0, 0.2658, 0], ["S", "2b", 0, 0.7727, 0.5], ["S", "4c", 0.25, 0.2785, 0.7402]], "relaxed_in": "r²SCAN", "starting_structure": "a calculated one from the Open Quantum Materials Database"}, "ground_state": {"method": "r²SCAN", "program": "our DFT code", "energy_above_hull_meV_per_atom": 46, "magnetic_order": "none"}, "notes_on_the_results": {"notes": ["Aligned by the mean electrostatic potential, HSE06's valence-band top lies 0.73 eV below r²SCAN's, and its conduction-band bottom 0.03 eV above r²SCAN's, whose gap is 1.63 eV with the supercell's settings. These values leave out spin–orbit coupling, which hardly changes the ground state's gap. Unless it is said below, a deep level stays put while those edges move, so its depth changes by that edge's shift.", "The level (+1/−1) takes more than one electron at once, but there the charge 0 lies 0.00 eV higher, so near that a negative U isn't shown.", "At a charge of +1, it has 3 S at 2.44 Å and 1 Te at 2.67 Å, where Cu had 3 S at 2.31 to 2.34 Å and 1 Te at 2.56 Å. At a charge of −1, it has 3 S at 2.46 to 2.54 Å, 2 Al at 2.79 to 2.96 Å and 1 Te at 2.86 Å, where Cu had 3 S at 2.31 to 2.34 Å and 1 Te at 2.56 Å, and lies 0.4 Å off the site.", "These energies put the crystal 46 meV per atom above its competing phases of other formulas, so it is taken as level with them, which narrows the chemical potentials' range or fixes them.", "With the Fermi level less than 0.52 eV above the valence-band top its energy is below zero, so it would form until it had pushed the Fermi level back."], "on_the_method": {"known_error": "Twenty donors' levels were 0.15 eV from measured ones on average, but the seven deeper than 0.1 eV were 0.4 off and the worst 1.4; formation energies were 0.5 eV off for Schottky and Frenkel pairs, nearly all in halides, and a like calculation of neutral oxygen vacancies was 0.8 eV off."}}, "run_times": {"this_property": ["Our DFT code, r²SCAN single point (8 atoms, 60 k-points): 9 s on 4 vCPUs (AMD EPYC).", "Our DFT code, HSE06 single point with band energies (8 atoms, 60 k-points, bands at 4 k-points): 75 s on 16 vCPUs (AMD EPYC).", "Our DFT code, r²SCAN single point with band energies (8 atoms, 128 k-points, bands at 4 k-points): 7 s on 4 vCPUs (AMD EPYC).", "Our DFT code, r²SCAN DFPT Γ-point phonons, permittivity and Born charges with their ground state (8 atoms, 96 k-points, further k-points of its own for the field's response): 49 s on 16 vCPUs (AMD EPYC).", "pydefect, finite-size charge corrections, 10 runs: 2 s each on 4 vCPUs (AMD EPYC), summing to 20 s.", "Its runs, timed or not, include those on the perfect crystal, and any on an element, but not those behind its hull of competing phases."]}}